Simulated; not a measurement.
{"formula": "MgTa2Ru5B2", "space_group": "P4/mbm", "property": "Mössbauer parameters", "of": {"nucleus": "99Ru"}, "method": {"name": "r²SCAN", "program": "dft", "known_error": "In our tests its isomer shifts missed 11 measured ones by 0.06 mm/s on average, of a range of 1.9."}, "notes": ["The parameters are for atoms at rest. Velocities are for the γ ray of 89.4 keV. The coupling is eQVzz, for the excited level's tabulated quadrupole moment Q of +231 mb (Stone, IAEA, INDC(NDS)-0833, 2021). A site's number counts its element's sites in the structure's order.", "The isomer shift is against Ru metal, from the density at the nucleus by a straight line that is fitted to the measured shifts of 11 sites. Four of those are complex ions, which we calculated in salts of our own choice. We haven't compared this nucleus's calculated couplings with measured ones.", "Spin–orbit coupling is left out, which can move the gradients at and beside Ta. In our tests it moved some heavy elements' by next to nothing, and Bi's in Bi₂Se₃ by over half.", "Where the asymmetry is near 1, the signs and Vzz's axis say little."], "caution": "Some of these results are doubtful; see the notes after them.", "values": {"sites": {"Ru1": {"isomer_shift_mm_per_s": -0.09, "quadrupole_coupling_mm_per_s": 0.44, "Vzz_1e21_V_per_m2": 5.64, "asymmetry": 0.99}, "Ru2": {"isomer_shift_mm_per_s": -0.21, "quadrupole_coupling_mm_per_s": -0.14, "Vzz_1e21_V_per_m2": -1.81, "asymmetry": 0.51, "Vzz_axis": "at right angles to c"}}, "mean_isomer_shift_mm_per_s": -0.19}, "structure": {"cell": {"a": 9.237, "c": 3.033}, "sites": [["Mg", "2a", 0, 0, 0], ["Ta", "4g", 0.1775, 0.6775, 0], ["Ru", "2c", 0, 0.5, 0.5], ["Ru", "8j", 0.0717, 0.2178, 0.5], ["B", "4g", 0.3747, 0.8747, 0]], "relaxed_in": "r²SCAN", "starting_structure": "a calculated one from the Alexandria database"}, "ground_state": {"method": "r²SCAN", "program": "dft", "energy_above_hull_meV_per_atom": 23, "magnetic_order": "none"}, "notes_on_the_results": {"notes": ["At Ru1 the asymmetry is so near 1 that the quadrupole coupling and Vzz have no sign.", "At Ru2, a coarser mesh of k-points changes the quadrupole coupling by 0.01 mm/s.", "By Löwdin's projections, Ru1's d orbitals hold 7.24 electrons, and dxy + dx²−y² − (dxz + dyz)/2 − dz² is +0.07, with z along the axis of Vzz; Ru2's d orbitals hold 7.42 electrons, and dxy + dx²−y² − (dxz + dyz)/2 − dz² is −0.05, with z along the axis of Vzz. These counts move charge from anions to cations, so they compare only between sites with like neighbours, and to about 0.03 electron. A positive imbalance makes Vzz more positive, but uneven p orbitals, which aren't counted, often outweigh it."]}, "run_times": {"this_property": ["r²SCAN single point with electric field gradients, 2 runs (20 atoms): 20 s (700 k-points) and 33 s (352 k-points) on 16 vCPUs.", "r²SCAN single point (20 atoms, 352 k-points): 14 s on 16 vCPUs (AMD EPYC).", "Together these used 18 vCPU-minutes."]}}